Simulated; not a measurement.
{"formula": "Na4PbF6", "space_group": "Cmcm", "property": "refractive index and optical absorption", "method": {"name": "r²SCAN by independent particles, moved to HSE06's gap, without excitons, local fields, phonons or spin–orbit coupling", "program": "dft", "known_error": "In our tests on 54 crystals with direct gaps over 1.2 eV, it missed the refractive index measured below the gap by 3% on average, while Abbe numbers were about a quarter too high, and absorption near the edge was often only half the measured."}, "notes": ["The onsets share the error of HSE06's gap. In our tests on ten halides of Tl or Pb, HSE06 without spin–orbit coupling missed the measured gap by 0.3 eV on average, either way.", "In our tests on five halides of Tl or Pb, HSE06's gap with the coupling was 0.4 to 1.0 eV narrower than the measured one.", "Coordinates of k are in the reciprocal axes of the conventional cell.", "The remaining notes are on the crystal's structure and ground state.", "Without spin–orbit coupling, the gap in r²SCAN of a halide of Tl or Pb is typically about 10% too narrow.", "With spin–orbit coupling a gap in r²SCAN is usually too narrow, so it needn't be nearer the real one than the gap without."], "caution": "Some of these results are doubtful; see the notes after them.", "structure": {"cell": {"a": 3.368, "b": 10.765, "c": 16.347}, "sites": [["Na", "8f", 0, 0.0944, 0.1257], ["Na", "8f", 0, 0.3624, 0.04], ["Pb", "4c", 0, 0.8406, 0.25], ["F", "4a", 0, 0, 0], ["F", "4c", 0, 0.1785, 0.25], ["F", "8f", 0, 0.2691, 0.5874], ["F", "8f", 0, 0.4538, 0.1611]], "relaxed_in": "r²SCAN", "starting_structure": "a calculated one from the Alexandria database"}, "values": {"refractive_index_at_long_wavelengths": 1.53, "electronic_permittivity": 2.34, "refractive_index_at_589_nm": 1.55, "refractive_index_at_589_nm_by_polarisation": {"along a": 1.57, "along b": 1.54, "along c": 1.54}, "birefringence_at_long_wavelengths": 0.028, "birefringence_at_589_nm": 0.029, "abbe_number": 43, "onset_of_direct_absorption_at_1_per_μm_eV": 6.43, "onset_above_band_gap_eV": 0.29, "onset_of_direct_absorption_at_10_per_μm_eV": 6.49, "direct_absorption_at_589_nm_per_μm": 0, "efficiency_of_an_ideal_solar_cell_0.5_μm_thick_by_direct_absorption_percent": 0.0}, "ground_state": {"method": "r²SCAN", "program": "dft", "energy_above_hull_meV_per_atom": 30, "magnetic_order": "none"}, "notes_on_the_results": {"notes": ["Every transition is moved up by 0.87 eV, which makes the least direct gap 6.43 eV, as in HSE06. The band gap in HSE06 is 6.14 eV, and without phonons nothing is absorbed between the two.", "The transition across r²SCAN's least direct gap, at the zone-boundary point k = (0, 1, 0), is allowed: its Kane energy 2|p|²/m is 2.29 eV, as a mean over polarisations (0.00 along a, 6.9 along b and 0.00 along c). Several states lie at each end, and the Kane energy is summed over those at one end.", "The polarisations' onsets lie close together: their spread, from where one reaches 1 per μm to where all do, is 0.05 eV.", "Up to 13 eV, the mean ε₂, smoothed by 0.1 eV, has peaks of 2.3 at 6.7 eV and 2.8 at 8.5 eV.", "Spin–orbit coupling, which is left out, narrows the least direct gap by 0.57 eV, and may move the onsets by as much."]}, "run_times": {"this_property": ["HSE06 single point with band energies (22 atoms, 20 k-points, bands at 5 k-points): 27 s on 16 vCPUs (Intel Xeon).", "r²SCAN single point with independent-particle optics (22 atoms, 54 k-points, 161 bands, k·p interpolation between the k-points): 1.9 min on 4 vCPUs (Intel Xeon).", "r²SCAN single point with independent-particle optics (22 atoms, 54 k-points, 1 k-point for the optics, 45 empty bands): 38 s on 4 vCPUs (Intel Xeon).", "Together these used 17 vCPU-minutes."]}}